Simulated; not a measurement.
{"formula": "Tm3Ni13B2", "space_group": "P6/mmm", "property": "orbital make-up of the electronic states", "method": {"name": "r²SCAN, with Löwdin's projections of the states", "program": "our DFT code", "known_error": "In our tests on 61 crystals, our DFT code and VASP agreed within 0.05 eV on a centre and 1 point on a share nine times in ten, but another choice of orbitals often changes a share by 10 to 60% of itself, and typically moves a centre by 0.1 eV, or by 0.3 for an early metal's d and 0.7 for a metal's p."}, "notes": ["Our DFT code projects the states on free atoms' orbitals, made orthogonal by Löwdin's method, and our own script averages over energy, so counts and shares are approximate.", "A shell's centre is the mean energy of the middle 80% of its filled states, over all its element's atoms, and its marks are the means around their 10% and 90% points. Its count includes its share of the bonds, so a formally empty shell has one too.", "Energies are from the Fermi level, and states are counted down to −12 eV, or −17 for Tm 5d and B 2p. A shell may have gaps between its marks, so its centre is a mean and needn't be a level. Weight in a distant band can pull a mark far out, and the centre too.", "Densities of states are of both spins, and are converged to about 5%, except beside narrow peaks and in dips. Those at the Fermi level are averaged over about 0.1 eV, so beside a steep edge they take in its tail.", "The rest of the states lies in shells that aren't named, such as most elements' outer s, or in no orbital, as between the atoms. Most metals' empty p shells aren't projected on, so their neighbours' counts and shares take in part of that weight.", "The d shell of Tm is wide enough to take in part of the neighbours' states, so its weight in the filled states and at the Fermi level can be too high.", "The remaining notes are on the crystal's structure and ground state.", "Tm is calculated as trivalent, with its 4f electrons held in the core, so their moment and levels are left out. Its PAW file is pslibrary's, regenerated with an added f projector that was set by agreement with VASP."], "caution": "The crystal's structure or ground state is in some doubt; see the notes after the results.", "structure": {"cell": {"a": 4.86, "c": 10.778}, "sites": [["Tm", "1a", 0, 0, 0], ["Tm", "2e", 0, 0, 0.327], ["Ni", "3g", 0.5, 0, 0.5], ["Ni", "4h", "1/3", "2/3", 0.3198], ["Ni", "6i", 0.5, 0, 0.1342], ["B", "2c", "1/3", "2/3", 0]], "relaxed_in": "r²SCAN", "starting_structure": "a calculated one from the Materials Project"}, "values": {"filled_shells": {"Tm 5d": {"electrons_per_atom": 2.3, "centre_eV": -3.0, "lower_mark_eV": -6.1, "upper_mark_eV": -0.9}, "Ni 3d": {"electrons_per_atom": 8.8, "centre_eV": -2.11, "lower_mark_eV": -3.9, "upper_mark_eV": -0.6}, "B 2p": {"electrons_per_atom": 2.7, "centre_eV": -4.58, "lower_mark_eV": -7.0, "upper_mark_eV": -1.4}}, "states_at_the_fermi_level_per_eV_per_atom": 0.49, "mean_states_per_eV_per_atom_in_ranges_from_the_fermi_level": {"−1.5 to 0 eV": 1.61, "−0.3 to 0 eV": 0.63, "0 to 0.3 eV": 0.52, "0 to 1.5 eV": 0.5}, "shares_at_the_fermi_level_percent": {"Ni 3d": 74, "Tm 5d": 8, "B 2p": 4, "the rest": 14}, "states_at_the_fermi_level_per_eV_per_atom_of_its_element": {"Tm 5d": 0.24, "Ni 3d": 0.5, "B 2p": 0.17}}, "ground_state": {"method": "r²SCAN", "program": "our DFT code", "energy_above_hull_meV_per_atom": 3, "magnetic_order_without_4f_moments": "antiferromagnetic", "kind_of_order_is_decided_in_this_method": false}, "notes_on_the_results": {"notes": ["Within 1.5 eV of the Fermi level the density of states, per eV and atom and averaged over about 0.1 eV, is highest (2.28) at −1.35 eV. Within 1.5 eV of the Fermi level it is lowest (0.34) at +1.00 eV.", "The remaining notes are on the crystal's structure and ground state.", "The magnetic order is undecided, since the lowest states are too close to rank with confidence. DFT often gives a metal weak moments, outside its 4f shells, that the real one lacks, so this one's may not be real. In the real crystal, ordered 4f spins can induce such weak moments, and set their order."]}, "run_times": {"this_property": ["Our DFT code, r²SCAN single point with density of states (36 atoms, 243 k-points, 768-point k-mesh for the density of states, spin-polarised): 2.1 min on 16 vCPUs (AMD EPYC)."]}}